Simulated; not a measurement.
{"formula": "Ba2Cu2O5", "space_group": "Pna2_1", "property": "lattice thermal conductivity", "of": {"temperature_K": 600}, "method": {"name": "the phonons' Boltzmann equation with three-phonon, four-phonon and isotope scattering, and wave-like tunnelling between branches, on forces from r²SCAN", "program": "The DFT code, phono3py 4.13 and FourPhonon 1.3, with our own scripts for the force constants", "known_error": "In our test of r²SCAN near 300 K on 7 crystals with such strongly damped phonons, it was typically a factor of 1.4 from the measured value, and mostly too low."}, "notes": ["The crystal is taken as perfectly ordered, and any mixing of its elements on one kind of site, as in a solid solution, would usually lower the conductivity, and greatly if their masses differ widely.", "The conductivity is a mean over directions, for the perfect lattice as it is at 0 K, whether or not that survives to this temperature.", "The force constants were fitted to the forces in 70 randomly displaced supercells, with Born charges found by perturbation theory with r²SCAN.", "The strongest bonds set the cubic forces' share, which says little of a loosely held atom.", "The carriers' medians are weighted by the heat that each mode carries, and that of the free path needn't be the product of the other two. These medians follow whichever modes still carry the heat, so more scattering can raise them.", "Branches are counted from the lowest at each wavevector.", "The phonons' mesh has 165 wavevectors, and a listed mode's share of the heat is that of all its equivalent wavevectors together. The modes nearest Γ also stand for the longer waves that the mesh misses, so their shares, and those of the lowest frequencies, depend on the mesh.", "Tunnelling between branches is in the conductivity, and is left out of the shares of the heat and of the medians.", "An element's sites are numbered in the order in which the structure lists them.", "Wavevectors q are in the reciprocal axes of the conventional cell.", "The remaining notes are on the crystal's structure and ground state.", "In our tests on oxides and fluorides of Cu or Ag that is beyond divalent, the gap in r²SCAN was typically 45 to 65% narrower than HSE06's, which may itself be too wide."], "caution": "Some of these results are doubtful; see the notes after them.", "structure": {"cell": {"a": 10.596, "b": 4.125, "c": 13.91}, "sites": [["Ba", "4a", 0.0434, 0.1818, 0], ["Ba", "4a", 0.2088, 0.171, 0.3227], ["Cu", "4a", 0.0126, 0.3406, 0.708], ["Cu", "4a", 0.2346, 0.1569, 0.6188], ["O", "4a", 0.044, 0.6642, 0.331], ["O", "4a", 0.0819, 0.3274, 0.5865], ["O", "4a", 0.1255, 0.4425, 0.1624], ["O", "4a", 0.164, 0.1617, 0.7405], ["O", "4a", 0.2085, 0.672, 0.9964]], "relaxed_in": "r²SCAN", "starting_structure": "a calculated one from the Materials Project"}, "values": {"conductivity_W_per_m_K": 1.4, "conductivity_by_axis_W_per_m_K": {"a": 1.4, "b": 1.4, "c": 1.4}, "isotopically_pure_conductivity_W_per_m_K": 1.4, "conductivity_in_100_nm_grains_W_per_m_K": 1.2, "conductivity_by_axis_within_one_100_nm_grain_W_per_m_K": {"a": 1.2, "b": 1.1, "c": 1.2}, "frequency_below_which_heat_is_carried_in_100_nm_grains_cm-1": {"50%": 40, "90%": 155}, "percent_of_heat_by_the_lowest_three_branches_in_100_nm_grains": 49, "lattice_thermal_diffusivity_mm2_per_s": 0.59, "isochoric_heat_capacity_MJ_per_m3_K": 2.31, "heat_carriers": {"median_free_path_nm": 17, "median_speed_km_per_s": 1.7, "median_lifetime_ps": 8.0, "percent_of_heat_capacity_that_carries_half_the_heat": 0.6}, "frequency_below_which_heat_is_carried_cm-1": {"50%": 33, "90%": 117}, "percent_of_heat_by_frequency_cm-1": {"0 to 25": 32, "25 to 50": 38, "50 to 75": 9, "75 to 100": 8, "100 to 125": 3, "125 to 150": 1, "150 to 175": 2, "175 to 200": 1, "200 to 225": 1, "225 to 250": 1, "over 250": 4}, "percent_of_heat_by_branch": {"1": 19, "2": 24, "3": 14, "4": 7, "5": 6, "6": 2, "7 to 108": 28}, "modes_that_carry_the_most_heat": [{"branch": 3, "at": "q = (0, 1/11, 0)", "equivalent_wavevectors": 2, "frequency_cm-1": 25, "speed_km_per_s": 3.4, "lifetime_ps": 23, "percent_of_heat": 4.3}, {"branch": 2, "at": "q = (0, 0, 1/3)", "equivalent_wavevectors": 2, "frequency_cm-1": 21, "speed_km_per_s": 2.5, "lifetime_ps": 31, "percent_of_heat": 3.8}, {"branch": 2, "at": "q = (1/5, 1/11, 1/3)", "equivalent_wavevectors": 8, "frequency_cm-1": 26, "speed_km_per_s": 2.0, "lifetime_ps": 15, "percent_of_heat": 3.2}, {"branch": 2, "at": "q = (1/5, 1/11, 0)", "equivalent_wavevectors": 4, "frequency_cm-1": 21, "speed_km_per_s": 2.2, "lifetime_ps": 20, "percent_of_heat": 2.6}, {"branch": 2, "at": "q = (0, 1/11, 0)", "equivalent_wavevectors": 2, "frequency_cm-1": 13, "speed_km_per_s": 1.8, "lifetime_ps": 44, "percent_of_heat": 2.5}, {"branch": 2, "at": "q = (0, 1/11, 1/3)", "equivalent_wavevectors": 4, "frequency_cm-1": 23, "speed_km_per_s": 2.0, "lifetime_ps": 19, "percent_of_heat": 2.4}, {"branch": 1, "at": "q = (0, 1/11, 1/3)", "equivalent_wavevectors": 4, "frequency_cm-1": 22, "speed_km_per_s": 2.0, "lifetime_ps": 18, "percent_of_heat": 2.2}, {"branch": 2, "at": "q = (1/5, 0, 1/3)", "equivalent_wavevectors": 4, "frequency_cm-1": 18, "speed_km_per_s": 2.2, "lifetime_ps": 15, "percent_of_heat": 2.2}], "heat_capacity_weighted_anharmonic_linewidth_percent_of_frequency": 4.8, "cubic_forces_at_classical_thermal_displacements_percent_of_harmonic": 25, "four_phonon_percent_of_heat_carrying_phonons_scattering": 13, "tunnelling_percent_of_conductivity": 31}, "ground_state": {"method": "r²SCAN", "program": "dft", "energy_above_hull_meV_per_atom": 28, "magnetic_order": "none"}, "notes_on_the_results": {"notes": ["The conductivity would be 11% higher without four-phonon scattering, and 1% lower in the relaxation-time approximation.", "Our own correction for the longest sound waves, which phono3py's mesh samples poorly, gives 12% of the conductivity.", "The grains' walls are taken to scatter every phonon. The conductivity in grains includes 0.42 W/(m K) of tunnelling, which was calculated again with the walls' scattering added to the modes' widths. The values by axis within one grain include tunnelling.", "Tunnelling isn't calculated again for the mean values without four-phonon scattering and with one isotope of each element, but is held at 0.42 W/(m K).", "By the fitted force constants, the lowest optical mode at Γ is 32 cm⁻¹, moving the atoms mostly along b, with 52% of its kinetic energy on Ba (36% on Ba2 and 17% on Ba1), 29% on Cu (16% on Cu1 and 13% on Cu2) and 18% on O; and the lowest mode of the waves that double the cell, at q = (0, 0, 1/2), is 20 cm⁻¹, moving the atoms mostly along b, with 56% of its kinetic energy on Ba (30% on Ba2 and 26% on Ba1), 27% on Cu (14% on Cu1 and 13% on Cu2) and 17% on O. Under 40 cm⁻¹ the fit can be off by tens of cm⁻¹, and can hide a weak instability. A mode can be low because its atoms are heavy, so these shares needn't show which atom is held most loosely.", "At 600 K its phonons are strongly damped. Heat then also shifts their frequencies, which is left out, and can change the value by a third or more.", "A separate calculation of its harmonic spectrum, by frozen waves, found no imaginary mode at its own wavevectors.", "The remaining notes are on the crystal's structure and ground state.", "Learned potentials relaxed some other structures of this formula and put them higher, and DFT didn't calculate them, so one may still be lower."]}, "run_times": {"this_property": ["Drawing of randomly displaced supercells: 3 s on 4 vCPUs (Intel Xeon).", "r²SCAN single point, 74 runs: from 17 s (144 atoms, 2 k-points) to 5.4 min (180 atoms, 12 k-points) on 16 vCPUs, summing to 85 min.", "r²SCAN DFPT permittivity and Born charges with their ground state (36 atoms, 48 k-points, further k-points of its own for the field's response): 42 s on 16 vCPUs (AMD EPYC).", "phono3py and FourPhonon, phonon Boltzmann transport with three-phonon scattering and randomly sampled four-phonon processes, after a fit of force constants to given forces (36 atoms, 165 three-phonon q-points): 21 min on 16 vCPUs (AMD EPYC).", "Together these used 29 vCPU-hours."]}}